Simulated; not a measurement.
{"formula": "Hf4Ir3Cu", "space_group": "Pmm2", "property": "relaxed structure and formation energy", "method": {"name": "r²SCAN", "program": "dft", "known_error": "On alloys and other crystals with few anions or none in our tests, it missed measured formation enthalpies by 0.05 eV per atom and volumes by 1.5% on average. Its competing phases and elements may have used any of our builds. Put on one zero, their energies agreed within 0.13 meV per atom in nine of ten, but about one magnetic run in fifty ended in another state."}, "notes": ["A learned potential took the relaxation's first steps, and DFT finished it. No distortion of lower symmetry was looked for, except any that an order of spins or orbitals brings, so the crystal may be unstable against one.", "The values with spin–orbit coupling rest on a further run, with no atom moved. All the others leave it out.", "The hull is built from a list of measured and predicted phases of these elements, in the same method. Most of those were relaxed by a learned potential and then loosely by DFT, which in a few left the potential's cell as it was.", "In our tests the cohesive energies of 22 transition metals missed by 0.4 eV per atom on average, and a compound carries its elements' errors in proportion.", "The states at the Fermi level are averaged over about 0.1 eV.", "A label such as Hf1 counts that element's sites, in the structure's order.", "The formation energy is relative to hcp Hf, fcc Ir and fcc Cu.", "Our list of phases has no other structure of this formula, so none was compared."], "values": {"formation_energy_eV_per_atom": -0.824, "energy_above_hull_meV_per_atom": 33, "cohesive_energy_eV_per_atom": 7.16, "band_gap_eV": 0.0, "states_at_fermi_level_per_eV_per_atom": 0.54, "unenhanced_sommerfeld_coefficient_mJ_per_K2_per_mol_of_atoms": 1.26, "density_g_per_cm3": 15.9, "volume_Å3_per_atom": 17.68, "magnetic_order": "none", "formation_energy_with_spin_orbit_eV_per_atom": -0.828, "band_gap_with_spin_orbit_eV": 0.0, "states_at_fermi_level_with_spin_orbit_per_eV_per_atom": 0.52, "dimensions_of_bonding": 3, "is_polar": true, "nearest_neighbours_Å": {"Hf–Ir": 2.64, "Ir–Cu": 2.76}, "neighbours": {"Hf1": "3 Ir (1 at 2.64 and 2 at 2.77 Å), 4 Cu at 2.77 Å and 6 Hf (2 at 3.17 and 4 at 3.49 Å)", "Hf2": "5 Ir (1 at 2.66 and 4 at 2.79 Å), 2 Cu at 2.83 Å and 6 Hf (2 at 3.17 and 4 at 3.45 Å)", "Hf3": "7 Ir (4 at 2.76, 1 at 2.82 and 2 at 2.92 Å) and 6 Hf (2 at 3.17 and 4 at 3.45 Å)", "Hf4": "6 Ir (4 at 2.74 and 2 at 2.85 Å), 1 Cu at 2.80 Å and 6 Hf (2 at 3.17 and 4 at 3.49 Å)", "Ir1 and Ir2": "7 Hf at 2.64 to 2.92 Å and 4 Ir at 2.92 to 3.17 Å", "Ir3": "2 Cu at 2.76 Å, 7 Hf (2 at 2.77, 4 at 2.79 and 1 at 2.82 Å) and 2 Ir at 3.17 Å", "Cu": "2 Ir at 2.76 Å, 7 Hf (4 at 2.77, 1 at 2.80 and 2 at 2.83 Å) and 2 Cu at 3.17 Å"}, "lowest_mixture_of_other_formulas": [{"formula": "HfIr", "space_group": "Cmcm", "share_of_atoms": 0.5, "formation_energy_eV_per_atom": -1.053, "structure_is_by_analogy": true}, {"formula": "Hf2IrCu", "space_group": "P2_1/m", "share_of_atoms": 0.5, "formation_energy_eV_per_atom": -0.662, "structure_is_by_analogy": true}], "energy_above_that_mixture_meV_per_atom": 33}, "structure": {"cell": {"a": 3.169, "b": 4.388, "c": 10.174}, "sites": [["Hf", "1a", 0, 0, 0], ["Hf", "1b", 0, 0.5, 0.2888], ["Hf", "1c", 0.5, 0, 0.4997], ["Hf", "1d", 0.5, 0.5, 0.7835], ["Ir", "1a", 0, 0, 0.7406], ["Ir", "1b", 0, 0.5, 0.5506], ["Ir", "1c", 0.5, 0, 0.2228], ["Cu", "1d", 0.5, 0.5, 0.0588]], "relaxed_in": "r²SCAN", "before_relaxation": {"source": "a guess, made by putting other elements into another crystal's structure, and relaxing or resizing it with learned potentials", "space_group": "Pmm2", "cell": {"a": 3.179, "b": 4.398, "c": 10.108}, "sites": [["Hf", "1a", 0, 0, 0], ["Hf", "1b", 0, 0.5, 0.287], ["Hf", "1c", 0.5, 0, 0.4986], ["Hf", "1d", 0.5, 0.5, 0.7831], ["Ir", "1a", 0, 0, 0.7399], ["Ir", "1b", 0, 0.5, 0.5498], ["Ir", "1c", 0.5, 0, 0.2235], ["Cu", "1d", 0.5, 0.5, 0.0582]]}}, "notes_on_the_results": {"notes": ["The relaxed crystal is itself among the listed phases, one built by analogy with a form of Hf₄Co₃Cu.", "No lower state came from starting with parallel or opposed spins."]}, "run_times": {"relaxation_and_ground_state": ["The learned potential PET-MAD, first guess at the structure, which DFT may not use (8 atoms): 12 s on 4 vCPUs (Intel Xeon).", "r²SCAN single point, 11 runs (8 atoms): from 21 s (240 k-points, light settings) to 51 s (648 k-points) on 4 vCPUs (AMD EPYC), summing to 6.8 min.", "r²SCAN single point (16 atoms, 120 k-points, spin-polarised, light settings): 33 s on 16 vCPUs (AMD EPYC).", "r²SCAN relaxation, 2 runs (8 atoms): 16 s (270 k-points, 6 steps) and 23 s (648 k-points, 5 steps) on 16 vCPUs (AMD EPYC).", "r²SCAN single point with band energies (8 atoms, 324 k-points, bands at 285 k-points): 28 s on 16 vCPUs (AMD EPYC).", "r²SCAN single point with density of states (8 atoms, 189 k-points, 1,512-point k-mesh for the density of states): 22 s on 16 vCPUs (AMD EPYC).", "r²SCAN+SOC single point with density of states (8 atoms, 189 k-points, 1,512-point k-mesh for the density of states): 70 s on 16 vCPUs (AMD EPYC).", "Together these used 79 vCPU-minutes."]}}